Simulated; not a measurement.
{"formula": "CoNi3", "space_group": "I4/mmm", "property": "Bader charges", "method": {"name": "r²SCAN, with Bader's analysis of the density", "program": "our DFT code", "known_error": "In our tests on over 100 crystals, our DFT code's and VASP's mean charges of an element differed by 0.01 e in the median, and by about 0.3 e at most, in perchlorates, where our DFT code's match a calculation with all the electrons."}, "notes": ["A Bader charge is not an oxidation state: in a salt it's usually smaller, and in an alloy it also counts how the atoms share the space.", "Our own script averages the atoms' charges, and gives any maximum of the density on a bond between two like atoms of a non-metal or metalloid to those atoms.", "Electrons between the atoms, as in an electride, count as an atom's unless the density has a maximum there.", "The remaining notes are on the crystal's structure and ground state.", "r²SCAN puts the magnetic metals Cr, Fe and Co too low in energy beside many of their compounds, so one that has been made can seem unstable, most of all where that element is among its competing phases.", "r²SCAN can give a metal moments that are too large, or that the real one lacks, and can choose the wrong order."], "values": {"mean_charges_e": {"Co": 0.21, "Ni": -0.07}, "mean_basin_volumes_Å3": {"Co": 10.3, "Ni": 10.7}}, "structure": {"cell": {"a": 3.464, "c": 14.118}, "sites": [["Co", "4e", 0, 0, 0.1269], ["Ni", "4c", 0, 0.5, 0], ["Ni", "4d", 0, 0.5, 0.25], ["Ni", "4e", 0, 0, 0.3768]], "relaxed_in": "r²SCAN", "starting_structure": "a calculated one from the Alexandria database"}, "ground_state": {"method": "r²SCAN", "program": "our DFT code", "energy_above_hull_meV_per_atom": 22, "magnetic_order": "ferromagnetic"}, "notes_on_the_results": {"notes": ["The remaining notes are on the crystal's structure and ground state.", "Another structure of this formula, one built by analogy with a form of CoPt₃, in space group R-3m, lies 6 meV per atom below the crystal."]}, "run_times": {"this_property": ["Our DFT code, r²SCAN single point with Bader charges (8 atoms, 1,125 k-points, spin-polarised): 2.8 min on 4 vCPUs (Intel Xeon)."]}}